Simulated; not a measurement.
{"formula": "Ca6Se5", "space_group": "C2/m", "property": "orbital make-up of the electronic states", "method": {"name": "r²SCAN+rVV10, with Löwdin's projections of the states", "program": "our DFT code", "known_error": "In our tests on 61 crystals, our DFT code and VASP agreed within 0.05 eV on a centre and 1 point on a share nine times in ten, but another choice of orbitals often changes a share by 10 to 60% of itself, and typically moves a centre by 0.1 eV, or by 0.3 for an early metal's d and 0.7 for a metal's p."}, "notes": ["Our DFT code projects the states on free atoms' orbitals, made orthogonal by Löwdin's method, and our own script averages over energy, so counts and shares are approximate.", "A shell's centre is the mean energy of the middle 80% of its filled states, over all its element's atoms, and its marks are the means around their 10% and 90% points. Its count includes its share of the bonds, so a formally empty shell has one too.", "Energies are from the valence-band top, and states are counted down to −17 eV. A shell may have gaps between its marks, so its centre is a mean and needn't be a level. Weight in a distant band can pull a mark far out, and the centre too.", "The shares of the highest filled and the lowest empty state are means over any states that are degenerate with them. Those within 0.3 eV can differ, since a flatter band nearby can outweigh that state.", "The empty d shell of Ca is projected on for the shares, and not for the counts.", "The d shell of Ca is wide enough to take in part of the neighbours' states, so its weight in the filled states can be too high.", "These states are calculated without spin–orbit coupling, which would split Se 4p."], "caution": "Some of these results are doubtful; see the notes after them.", "structure": {"cell": {"a": 7.194, "b": 12.459, "c": 7.195, "beta": 109.5}, "sites": [["Ca", "4i", 0.2534, 0, 0.7481], ["Ca", "8j", 0.2471, 0.3355, 0.7477], ["Se", "2a", 0, 0, 0], ["Se", "4g", 0, 0.3324, 0], ["Se", "4h", 0, 0.1666, 0.5]], "relaxed_in": "r²SCAN+rVV10", "starting_structure": "a calculated one from the Alexandria database"}, "values": {"filled_shells": {"Se 4p": {"electrons_per_atom": 5.4, "centre_eV": -3.67, "lower_mark_eV": -4.7, "upper_mark_eV": -2.9}}, "shares_within_0.3_eV_of_the_valence_band_top_percent": {"Ca 3d": 46, "Se 4p": 8, "the rest": 46}, "shares_within_0.3_eV_of_the_conduction_band_bottom_percent": {"Ca 3d": 91, "Se 4p": 1, "the rest": 7}, "shares_of_the_highest_filled_state_percent": {"Ca 3d": 48, "Se 4p": 8, "the rest": 44}, "shares_of_the_lowest_empty_state_percent": {"Ca 3d": 94, "the rest": 6}}, "ground_state": {"method": "r²SCAN+rVV10", "program": "our DFT code", "energy_above_hull_meV_per_atom": 50, "magnetic_order": "none"}, "notes_on_the_results": {"notes": ["The rest of the states lies in shells that aren't named, such as most elements' outer s, or in no orbital, as between the atoms. At the valence-band top it is so large that the named shells are a poor description. Most metals' empty p shells aren't projected on, so their neighbours' counts and shares take in part of that weight.", "The remaining notes are on the crystal's structure and ground state.", "At its size, the gap in r²SCAN+rVV10 is typically 20 to 40% too narrow, by our tests, and can be under half the real one."]}, "run_times": {"this_property": ["Our DFT code, r²SCAN+rVV10 single point with density of states, 2 runs (11 atoms, 5×5×5 k-mesh, 800-point k-mesh for the density of states): 45 to 57 s each on 16 vCPUs (AMD EPYC).", "Of these, the runs added for the analysis of the shells (methods run: r²SCAN+rVV10) used 15 vCPU-minutes.", "Of these, the runs added for the analysis of the band edges (methods run: r²SCAN+rVV10) used 12 vCPU-minutes.", "A calculation may also rest on runs that weren't added for it."]}}